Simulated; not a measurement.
{"formula": "CrO2", "space_group": "Pnma", "property": "magnetic ground state among collinear orders", "method": {"name": "r²SCAN", "program": "dft", "known_error": "On oxides and halides that come out as metals without a U in our tests, it told rightly whether a magnet has a net moment or is an antiferromagnet in 25 of 44, and gave moments to 32 of 38 that have no magnetic order. Its competing phases and elements may have used any of our builds. Put on one zero, their energies agreed within 0.13 meV per atom in nine of ten, but about one magnetic run in fifty ended in another state."}, "notes": ["The moments are spins alone, and a site's is that within a sphere whose radius is about 0.4 of its atom's shortest bond.", "A label such as O1 counts that element's sites, in the structure's order.", "The polarisation is averaged over about 0.1 eV.", "Without a U, r²SCAN can turn an insulating oxide or halide with moments into a metal.", "r²SCAN can give a metal moments that are too large, or that the real one lacks, and can choose the wrong order."], "caution": "Some of these results are doubtful; see the notes after them.", "values": {"magnetic_order": "ferromagnetic", "kind_of_order_is_decided_in_this_method": true, "net_moment_μB_per_formula_unit": 2.0, "magnetisation_T": 0.75, "site_moments_μB": {"Cr": 1.8, "O1": -0.15, "O2": -0.06}, "spin_polarisation_at_fermi_level_percent": 100, "whole_band_gap_of_the_insulating_spin_eV": 3.01, "list_of_orders": [{"order": "parallel spins", "energy_meV_per_magnetic_atom": 0}, {"order": "spins opposed in none of the Cr–Cr pairs at 2.91 Å, all at 2.93 Å, none at 3.42 Å and all at 5.05 Å", "energy_meV_per_magnetic_atom": 58}, {"order": "spins opposed in half of the Cr–Cr pairs at 2.91 Å, 1/4 at 2.93 Å, 1/4 at 3.42 Å and 5/8 at 5.05 Å", "energy_meV_per_magnetic_atom": 96}, {"order": "spins opposed in none of the Cr–Cr pairs at 2.91 Å, none at 2.93 Å, half at 3.42 Å and 1/4 at 5.05 Å", "energy_meV_per_magnetic_atom": 98}, {"order": "spins opposed in all of the Cr–Cr pairs at 2.91 Å, half at 2.93 Å, half at 3.42 Å and 3/4 at 5.05 Å", "energy_meV_per_magnetic_atom": 172}]}, "measured": ["Measured on CrO2 (rutile, P42/mnm): saturation magnetisation 0.647 T (293 K).", "Measured on CrO2 (P42/mnm): saturation magnetisation 0.616 T (298 K).", "Measured on CrO2 (P42/mnm): saturation magnetisation 0.65 T (293 K).", "Measured on CrO2 (rutile, P42/mnm): saturation moment per atom 0.67 μB (magnetization).", "Measured on CrO2 (rutile, P42/mnm): saturation moment per atom 0.67 μB (0 K).", "Measured on CrO2 (P42/mnm): saturation moment per atom 0.653 μB (powder)."], "structure": {"cell": {"a": 9.156, "b": 2.909, "c": 4.654}, "sites": [["Cr", "4c", 0.1386, 0.25, -0.022], ["O", "4c", 0.2767, 0.25, 0.6875], ["O", "4c", 0.4636, 0.25, 0.3017]], "relaxed_in": "r²SCAN", "starting_structure": "a calculated one from the Materials Project"}, "ground_state": {"method": "r²SCAN", "program": "dft", "energy_above_hull_meV_per_atom": 71}, "notes_on_the_results": {"notes": ["By their coarse meshes of k-points, the list's energies can be several meV off.", "The crystal lies 71 meV per atom above another structure of this formula, a measured one (COD 9007540) in space group P4_2/mnm.", "This is the lowest state found from 19 collinear starts. The list's distances and energies, per Cr, are from rougher runs with fewer k-points, on the structure relaxed from parallel spins. With the two compared states relaxed and with the full k-points, the best other state lies 54 meV per Cr higher. The list leaves out further states, from +157 up.", "It is a half-metal, with its gap in the minority spin."]}}